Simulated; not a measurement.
{"formula": "Cs3Pb2Cl4F3", "space_group": "Imm2", "property": "orbital make-up of the electronic states", "method": {"name": "r²SCAN+rVV10, with Löwdin's projections of the states", "program": "our DFT code", "known_error": "In our tests on 61 crystals, our DFT code and VASP agreed within 0.05 eV on a centre and 1 point on a share nine times in ten, but another choice of orbitals often changes a share by 10 to 60% of itself, and typically moves a centre by 0.1 eV, or by 0.3 for an early metal's d and 0.7 for a metal's p."}, "notes": ["Our DFT code projects the states on free atoms' orbitals, made orthogonal by Löwdin's method, and our own script averages over energy, so counts and shares are approximate.", "A shell's centre is the mean energy of the middle 80% of its filled states, over all its element's atoms, and its marks are the means around their 10% and 90% points. Its count includes its share of the bonds, so a formally empty shell has one too.", "What a shell has below the lowest energy that is counted, as in the 2s bands of N, O and F, is left out, so its count can be short.", "Energies are from the valence-band top, and states are counted down to −12 eV, or −17 for Cs 5p and Pb 6s. A shell may have gaps between its marks, so its centre is a mean and needn't be a level. Weight in a distant band can pull a mark far out, and the centre too.", "The shares of the highest filled and the lowest empty state are means over any states that are degenerate with them. Those within 0.3 eV can differ, since a flatter band nearby can outweigh that state.", "The rest of the states lies in shells that aren't named, such as most elements' outer s, or in no orbital, as between the atoms. Most metals' empty p shells aren't projected on, so their neighbours' counts and shares take in part of that weight.", "The empty d shell of Cs isn't projected on, so the other atoms' shares take in part of that weight.", "These states are calculated without spin–orbit coupling, which would split Cs 5p and Pb 6p.", "The remaining notes are on the crystal's structure and ground state.", "Without spin–orbit coupling, the gap in r²SCAN+rVV10 of a halide of Tl or Pb is typically about 10% too narrow.", "With spin–orbit coupling a gap in r²SCAN+rVV10 is usually too narrow, so it needn't be nearer the real one than the gap without."], "structure": {"cell": {"a": 4.717, "b": 27.496, "c": 5.755}, "sites": [["Cs", "2a", 0, 0, 0], ["Cs", "4d", 0, 0.1832, 0.0531], ["Pb", "4d", 0, 0.413, 0.0963], ["Cl", "4d", 0, 0.3069, 0.0757], ["Cl", "4d", 0, 0.4091, 0.5889], ["F", "2b", 0, 0.5, 0.152], ["F", "4d", 0, 0.0856, 0.6671]], "relaxed_in": "r²SCAN+rVV10", "starting_structure": "a calculated one from the Alexandria database"}, "values": {"filled_shells": {"Cs 5p": {"electrons_per_atom": 6.0, "centre_eV": -7.29, "lower_mark_eV": -7.5, "upper_mark_eV": -6.9}, "Pb 6s": {"electrons_per_atom": 1.9, "centre_eV": -5.82, "lower_mark_eV": -7.9, "upper_mark_eV": -0.8}, "Pb 6p": {"electrons_per_atom": 0.8, "centre_eV": -3.59, "lower_mark_eV": -5.2, "upper_mark_eV": -1.8}, "Cl 3p": {"electrons_per_atom": 5.6, "centre_eV": -2.14, "lower_mark_eV": -3.6, "upper_mark_eV": -1.4}, "F 2p": {"electrons_per_atom": 5.7, "centre_eV": -3.34, "lower_mark_eV": -4.9, "upper_mark_eV": -2.4}}, "shares_within_0.3_eV_of_the_valence_band_top_percent": {"Cl 3p": 40, "Pb 6s": 32, "F 2p": 23, "Pb 6p": 4, "the rest": 2}, "shares_within_0.3_eV_of_the_conduction_band_bottom_percent": {"Pb 6p": 79, "Cl 3p": 3, "F 2p": 3, "the rest": 14}, "shares_of_the_highest_filled_state_percent": {"Cl 3p": 39, "Pb 6s": 33, "F 2p": 23, "Pb 6p": 4, "the rest": 1}, "shares_of_the_lowest_empty_state_percent": {"Pb 6p": 79, "F 2p": 1, "Cl 3p": 1, "the rest": 19}}, "ground_state": {"method": "r²SCAN+rVV10", "program": "our DFT code", "energy_above_hull_meV_per_atom": 71, "magnetic_order": "none"}, "notes_on_the_results": {"notes": ["The highest energy at which Cs 5p holds most of the states is −7.04 eV, with no empty range between that and the next filled states."]}, "run_times": {"this_property": ["Our DFT code, r²SCAN+rVV10 single point with density of states (12 atoms, 6×6×6 k-mesh, 12×12×12 k-mesh for the density of states): 2.7 min on 16 vCPUs (Intel Xeon)."]}}